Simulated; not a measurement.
{"formula": "C27H26O5S", "space_group": "P1", "property": "band gap", "method": {"name": "HSE06, without phonons or spin–orbit coupling, but for the values that name the coupling", "program": "dft", "known_error": "In our tests on crystals of molecules or rare-gas atoms, HSE06's gap was 2 to 4.6 eV narrower than our G₀W₀'s and 3.8 narrower than one measured band gap, though 0.3 above one edge of absorption."}, "notes": ["Coordinates of k are in the reciprocal axes of the conventional cell."], "values": {"band_gap_eV": 4.59, "gap_type": "indirect", "valence_top_at": "zone-boundary point k = (0.5, −0.5, 0)", "conduction_bottom_at": "zone-boundary point k = (0, 0.5, −0.5)", "least_direct_gap_eV": 4.65, "least_direct_gap_at": "zone-boundary point k = (0.5, 0, 0)", "band_gap_with_spin_orbit_eV": 4.59}, "structure": {"cell": {"a": 4.585, "b": 11.165, "c": 11.859, "alpha": 115.06, "beta": 97.26, "gamma": 94.35}, "sites": [["C", "1a", 0, 0, 0], ["C", "1a", 0.0027, 0.6053, 0.6748], ["C", "1a", 0.0086, 0.8338, 0.6791], ["C", "1a", 0.0381, 0.3871, 0.6451], ["C", "1a", 0.1151, 0.238, 0.2205], ["C", "1a", 0.1742, 0.7438, 0.7243], ["C", "1a", 0.2003, 0.1053, 0.0091], ["C", "1a", 0.2236, 0.6633, 0.1106], ["C", "1a", 0.2445, 0.3027, 0.6757], ["C", "1a", 0.2572, 0.224, 0.1193], ["C", "1a", 0.3158, 0.1871, 0.5829], ["C", "1a", 0.3395, 0.5655, 0.139], ["C", "1a", 0.3671, 0.3435, 0.8022], ["C", "1a", 0.3572, 0.7959, 0.1814], ["C", "1a", 0.512, 0.1139, 0.6169], ["C", "1a", 0.5607, 0.2696, 0.8357], ["C", "1a", 0.5832, 0.5979, 0.2342], ["C", "1a", 0.5992, 0.8296, 0.2776], ["C", "1a", 0.635, 0.1546, 0.7429], ["C", "1a", 0.713, 0.7307, 0.3049], ["C", "1a", 0.7397, 0.4105, 0.4823], ["C", "1a", 0.8065, 0.7654, 0.5494], ["C", "1a", 0.8578, 0.014, 0.1007], ["C", "1a", 0.8877, 0.5538, 0.5341], ["C", "1a", 0.9162, 0.1327, 0.2115], ["C", "1a", 0.9404, 0.871, 0.8821], ["C", "1a", 0.9676, 0.6272, 0.005], ["H", "1a", 0.0441, 0.6388, 0.926], ["H", "1a", 0.073, 0.5595, 0.4852], ["H", "1a", 0.161, 0.3305, 0.3068], ["H", "1a", 0.1671, 0.9142, 0.6819], ["H", "1a", 0.2198, 0.1551, 0.4846], ["H", "1a", 0.2356, 0.4622, 0.0855], ["H", "1a", 0.3138, 0.0933, 0.9309], ["H", "1a", 0.2682, 0.8737, 0.1615], ["H", "1a", 0.3125, 0.4343, 0.8739], ["H", "1a", 0.3952, 0.7364, 0.6996], ["H", "1a", 0.418, 0.3047, 0.1273], ["H", "1a", 0.5695, 0.0249, 0.5439], ["H", "1a", 0.5391, 0.4067, 0.523], ["H", "1a", 0.6564, 0.3018, 0.9344], ["H", "1a", 0.621, 0.8212, 0.55], ["H", "1a", 0.6738, 0.5211, 0.2551], ["H", "1a", 0.6799, 0.3642, 0.3795], ["H", "1a", 0.7011, 0.9329, 0.3325], ["H", "1a", 0.7002, 0.9316, 0.0917], ["H", "1a", 0.7867, 0.0973, 0.7693], ["H", "1a", 0.7748, 0.7999, 0.8901], ["H", "1a", 0.8064, 0.1436, 0.2904], ["H", "1a", 0.8089, 0.6062, 0.7214], ["H", "1a", 0.7976, 0.692, 0.0349], ["H", "1a", 0.8393, 0.3913, 0.6896], ["H", "1a", 0.8642, 0.5242, 0.9707], ["O", "1a", 0.1939, 0.5195, 0.6959], ["O", "1a", 0.2087, 0.8174, 0.8582], ["O", "1a", 0.6751, 0.6344, 0.5184], ["O", "1a", 0.8273, 0.8897, 0.7732], ["O", "1a", 0.9469, 0.3353, 0.5134], ["S", "1a", 0.0159, 0.7754, 0.4303]], "relaxed_in": "r²SCAN+rVV10", "starting_structure": "a measured one from the Crystallography Open Database"}, "ground_state": {"method": "r²SCAN+rVV10", "program": "dft", "energy_above_hull_meV_per_atom": 208, "band_gap_eV": 3.78, "magnetic_order": "none"}, "notes_on_the_results": {"notes": ["Spin–orbit coupling doesn't change the gap in r²SCAN on this structure, and so is taken not to change HSE06's."]}, "run_times": {"this_property": ["HSE06 single point with band energies (59 atoms, 16 k-points, bands at 4 k-points): 49 s on 32 vCPUs (Intel Xeon).", "r²SCAN single point, 2 runs (59 atoms): 13 s (20 k-points) and 33 s (72 k-points) on 16 vCPUs (AMD EPYC).", "r²SCAN single point with band energies, 2 runs (59 atoms, 20 k-points): 26 s (bands at 37 k-points) and 41 s (bands at 70 k-points) on 16 vCPUs (AMD EPYC).", "r²SCAN+SOC single point with band energies (59 atoms, 20 k-points, with a search for the band edges over many further k-points): 2.3 min on 16 vCPUs (AMD EPYC).", "Together these used 93 vCPU-minutes.", "Of these, the runs added for a study of the band edges with spin–orbit coupling (methods run: r²SCAN, r²SCAN+SOC) used 66 vCPU-minutes.", "A calculation may also rest on runs that weren't added for it."]}}